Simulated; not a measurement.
{"formula": "Ba2NiF6", "space_group": "Cmce", "property": "orbital make-up of the electronic states", "method": {"name": "r²SCAN+U (U = 2.4 eV on Ni), with Löwdin's projections of the states", "program": "our DFT code", "known_error": "In our tests on eleven compounds of Cr to Ni, VASP's U, which acts on other orbitals than our DFT code's, gave the d states 1 to 9 points more of the valence edge, in one made the lowest empty state another band's, and moved the d states' centre up by up to 0.4 eV and the anion's p down by up to 0.6 in the five where those were compared, while another choice of orbitals often changes a share by 10 to 60% of itself."}, "notes": ["Our DFT code projects the states on free atoms' orbitals, made orthogonal by Löwdin's method, and our own script averages over energy, so counts and shares are approximate.", "A shell's centre is the mean energy of the middle 80% of its filled states, over all its element's atoms, and its marks are the means around their 10% and 90% points. Its count includes its share of the bonds, so a formally empty shell has one too.", "What a shell has below the lowest energy that is counted, as in the 2s bands of N, O and F, is left out, so its count can be short.", "Energies are from the valence-band top, and states are counted down to −12 eV, or −17 for Ba 5p. A shell may have gaps between its marks, so its centre is a mean and needn't be a level. Weight in a distant band can pull a mark far out, and the centre too.", "The U lowers the filled states of the shell that it acts on and raises the empty ones, so these figures depend on its size.", "The shares of the highest filled and the lowest empty state are means over any states that are degenerate with them. Those within 0.3 eV can differ, since a flatter band nearby can outweigh that state.", "The rest of the states lies in shells that aren't named, such as most elements' outer s, or in no orbital, as between the atoms. Most metals' empty p shells aren't projected on, so their neighbours' counts and shares take in part of that weight.", "The empty d shell of Ba is projected on for the shares, and not for the counts.", "The d shell of Ba is wide enough to take in part of the neighbours' states, so its weight in the filled states can be too high.", "These states are calculated without spin–orbit coupling, which would split Ba 5p.", "The remaining notes are on the crystal's structure and ground state.", "In our tests on five chlorides and bromides, the gap in r²SCAN with a U was up to 1.5 eV too narrow. We have tested no fluoride, whose gap may be several eV too narrow.", "r²SCAN+U can choose the wrong magnetic order, or give one to a crystal that really has none."], "caution": "The crystal's structure or ground state is in some doubt; see the notes after the results.", "structure": {"cell": {"a": 17.427, "b": 6.036, "c": 6.033}, "sites": [["Ba", "8d", 0.3405, 0, 0], ["Ni", "4a", 0, 0, 0], ["F", "8e", 0.25, 0.2463, 0.25], ["F", "16g", 0.0765, 0.1644, 0.8353]], "relaxed_in": "r²SCAN+U (U = 2.4 eV on Ni)", "starting_structure": "a calculated one from the Open Quantum Materials Database"}, "values": {"filled_shells": {"Ba 5p": {"electrons_per_atom": 5.9, "centre_eV": -9.27, "lower_mark_eV": -9.4, "upper_mark_eV": -7.7}, "Ni 3d": {"electrons_per_atom": 8.1, "centre_eV": -2.29, "lower_mark_eV": -4.6, "upper_mark_eV": -0.4}, "F 2p": {"electrons_per_atom": 5.8, "centre_eV": -2.17, "lower_mark_eV": -3.6, "upper_mark_eV": -1.2}}, "shares_within_0.3_eV_of_the_valence_band_top_percent": {"F 2p": 59, "Ni 3d": 37, "Ba 5d": 1, "the rest": 2}, "shares_within_0.3_eV_of_the_conduction_band_bottom_percent": {"Ni 3d": 85, "F 2p": 2, "Ba 5d": 1, "the rest": 12}, "shares_of_the_highest_filled_state_percent": {"F 2p": 60, "Ni 3d": 37, "Ba 5d": 1, "the rest": 2}, "shares_of_the_lowest_empty_state_percent": {"Ni 3d": 75, "F 2p": 2, "Ba 5d": 1, "the rest": 23}, "other_spins_edge_below_the_valence_band_top_eV": 0.33, "other_spins_edge_above_the_conduction_band_bottom_eV": 2.01, "top_and_bottom_have_opposite_spins": true}, "ground_state": {"method": "r²SCAN+U", "program": "our DFT code", "energy_above_hull_meV_per_atom": 113, "magnetic_order": "ferromagnetic", "kind_of_order_is_decided_in_this_method": false}, "notes_on_the_results": {"notes": ["The highest energy at which Ba 5p holds most of the states is −8.93 eV, and the next band begins 3.85 eV above that.", "The remaining notes are on the crystal's structure and ground state.", "The crystal lies 113 meV per atom above another structure of this formula, one from our own calculations in space group P-3m1.", "Another structure of this formula, one from the Materials Project in space group I4/mmm, lies 107 meV per atom below the crystal.", "The magnetic order is undecided, since the lowest states are too close to rank with confidence.", "The electrons with a U may settle in several states, and this is the lowest that a search found in this cell."]}, "run_times": {"this_property": ["Our DFT code, r²SCAN+U single point with density of states, 2 runs (18 atoms, 100 k-points, 900-point k-mesh for the density of states, spin-polarised): 73 to 82 s each on 16 vCPUs.", "Of these, the runs added for the analysis of the shells (methods run: r²SCAN+U) used 22 vCPU-minutes.", "Of these, the runs added for the analysis of the band edges (methods run: r²SCAN+U) used 19 vCPU-minutes.", "A calculation may also rest on runs that weren't added for it."]}}